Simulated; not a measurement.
{"material": "amorphous SiO₂/largely crystalline HfO₂ with an oxide layer of 75% Ba and 25% Lu", "family": "dipole layers between amorphous silica and largely crystalline hafnia", "design": {"dopant": "Ba", "codopant": "Lu", "share": 25}, "added_cations_1e14_per_cm2": {"Ba": 5.44, "Lu": 1.81}, "method": "Learned potentials made this structure. NEP89 quenched the two films, and PET-MAD relaxed them, and then, with every mass set to 25 u, melted the middle of the stack at 5000 K, held it at 3200 K for 4.5 ps, cooled it to 1400 K in 9 ps and then to 100 K, and relaxed it. r²SCAN at 500 eV (PAW, Γ point, dipole correction) then relaxed it for up to 12 steps, towards 0.12 eV/Å. Atoms tagged 0 stayed where the potentials put them, and those tagged 2 moved as one body. The undoped stacks' and crystalline oxides' values were calculated beforehand in the DFT code, with the same PAW files. A threshold shift is the vacuum step of a blank, which is the same stack with a layer of HfO₂, less this stack's.", "check_against_measurements": "This method missed its check: for six elements, differences between mean shifts were 0.32 V off, where 0.25 was allowed and predicting no change gives 0.44. That supports a large change's direction, and not its size. The other quantities are unchecked. No measured shift was compared for Ba. No measured shift was compared for Lu.", "limits": "There is no silicon channel, gate metal or fixed charge, and the layer was put at the interface by hand. The potentials have no explicit long-range electrostatics. PET-MAD's energies favour large dipoles more than r²SCAN's do, so it probably exaggerates differences between layers. The slab's free faces can set its gap. The melt's height is fixed by an assumed volume for each oxide, which the added thickness mostly repeats.", "note": "This is one small glass. Its step scatters from glass to glass by 0.6 to 1.2 V, depending on the layer, so only the mean of many is a prediction. A state's shares are as the DFT code divides it among the atoms, and another division would give other shares.", "zero_of_the_shifts": "The blank only adds HfO₂ to HfO₂, which should shift nothing, yet its vacuum step lies 0.26 ± 0.05 V from that of the stack with no layer, for an unknown cause. So the zero of these shifts is unsure by about that much, and those from the blank were mostly more negative than the measured ones.", "threshold_shift_of_all_cells_V": {"mean": -1.091, "standard_error": 0.083, "cells": 128, "mean_from_the_stack_with_no_layer": -0.827}, "r2SCAN": {"vacuum_step_hafnia_less_silica_eV": -0.491, "slab_gap_eV": 3.971, "highest_filled_state_shares": {"Si": 0.0, "O": 0.86, "Hf": 0.01, "Ba": 0.04, "Lu": 0.08}, "lowest_empty_state_shares": {"Si": 0.16, "O": 0.66, "Hf": 0.01, "Ba": 0.16, "Lu": 0.01}, "threshold_shift_V": -1.911, "largest_force_left_eV_per_angstrom": 0.067, "dopants": {"Ba": {"effective_coordination_number": 5.01, "oxygen_bond_angstrom": 2.662, "share_of_its_oxygens_on_Si": 0.56, "share_of_its_oxygens_on_Hf": 0.44}, "Lu": {"effective_coordination_number": 5.09, "oxygen_bond_angstrom": 2.221, "share_of_its_oxygens_on_Si": 0.36, "share_of_its_oxygens_on_Hf": 0.64}}, "Si_O_Si_bridges": 43, "oxygens_on_one_Si": 10, "O_O_bonds": 0}, "structure_from_the_learned_potentials": {"cell_angstrom": [10.5, 10.5, 30.0], "elements": "Si O O O O O Si Si Si O O Si O O O O Si O Si O O Si Si O O O Si O O Si O O Si Si O Si O Si O O Si Si Si O O O O O Si O O O O O O O O O Si O O O Si O Si O Si O O O Si O Hf Hf Hf O O O O O O O O O O O O Hf Hf Hf O O Hf Hf Hf O Hf Hf O Hf Hf O O O O O Hf O O O Hf Hf O Hf O O O Hf O Hf O O O O O O O O Hf O O O O O O Hf Hf Hf O Hf O O O O O O Ba O Ba O O O Ba O Ba O Lu Ba Lu Ba O", "tags": "11100010111010010101100000010100011110001100100101010010101101101001010122221122211221111112112221212121112211112111221221111222221221212221112211111111111111111", "positions_angstrom": [[8.669, 5.181, 11.571], [9.186, 5.209, 10.012], [5.065, 9.344, 10.444], [1.648, 9.165, 5.835], [3.771, 7.743, 5.457], [7.476, 1.032, 6.098], [5.716, 4.91, 11.819], [8.667, 5.42, 8.511], [7.047, 8.449, 15.986], [3.343, 8.369, 12.332], [6.36, 1.041, 10.49], [5.131, 8.196, 6.244], [0.809, 8.239, 12.746], [7.151, 5.95, 8.391], [3.136, 3.356, 7.4], [4.492, 7.102, 14.912], [9.757, 3.975, 6.488], [9.558, 6.464, 12.176], [4.71, 3.02, 7.372], [5.88, 3.341, 11.495], [2.118, 4.451, 9.54], [0.182, 9.459, 6.451], [2.316, 7.725, 6.153], [6.136, 0.165, 8.12], [9.752, 8.157, 6.113], [8.655, 4.036, 7.677], [6.038, 0.501, 6.56], [2.35, 9.511, 14.634], [9.465, 2.635, 5.683], [2.746, 5.567, 10.58], [4.958, 1.707, 6.434], [1.26, 6.576, 5.734], [10.224, 6.617, 6.298], [4.775, 9.078, 12.019], [3.083, 2.069, 13.611], [5.299, 2.241, 10.435], [8.48, 9.041, 16.312], [5.891, 5.716, 7.402], [1.317, 1.88, 8.702], [0.708, 3.971, 7.206], [6.365, 10.121, 9.652], [3.382, 1.096, 12.384], [0.189, 0.71, 8.86], [9.818, 6.382, 7.87], [7.169, 7.263, 14.776], [0.458, 9.828, 8.027], [9.933, 0.17, 5.735], [3.815, 1.798, 10.989], [9.016, 1.282, 6.451], [1.636, 5.802, 11.762], [6.062, 6.858, 6.228], [10.426, 0.349, 10.367], [9.345, 1.273, 8.072], [4.539, 5.926, 8.294], [3.125, 7.058, 10.024], [2.402, 7.455, 7.763], [8.942, 3.896, 12.431], [9.585, 5.311, 5.56], [2.142, 9.177, 13.084], [0.821, 6.029, 14.243], [4.741, 8.423, 7.815], [4.165, 5.151, 11.306], [0.577, 6.582, 12.79], [5.104, 2.772, 8.916], [5.785, 7.022, 13.956], [5.697, 9.625, 5.737], [1.774, 3.389, 8.271], [7.087, 5.628, 11.343], [5.662, 4.224, 6.802], [4.611, 0.044, 12.815], [3.788, 7.325, 8.57], [7.616, 9.199, 9.786], [4.414, 4.464, 24.103], [7.914, 9.716, 24.122], [6.164, 1.799, 23.007], [7.914, 0.684, 22.729], [2.624, 7.329, 20.727], [5.165, 2.5, 15.732], [6.166, 8.422, 24.491], [4.415, 3.211, 22.518], [7.918, 8.466, 22.536], [8.051, 2.721, 18.394], [10.152, 2.611, 15.561], [6.162, 5.611, 24.536], [6.161, 0.365, 24.543], [4.046, 4.883, 19.35], [9.474, 4.372, 20.408], [2.613, 6.291, 18.916], [4.546, 8.755, 20.46], [4.358, 8.166, 16.741], [4.288, 2.111, 18.795], [4.414, 0.683, 22.721], [6.018, 6.03, 18.944], [0.743, 3.12, 20.424], [4.414, 9.718, 24.118], [0.914, 0.685, 22.722], [0.914, 4.465, 24.109], [9.811, 5.889, 19.198], [4.417, 8.463, 22.535], [4.599, 3.21, 20.445], [7.913, 4.464, 24.107], [6.396, 4.44, 20.158], [2.664, 0.368, 24.539], [7.951, 6.787, 19.077], [6.301, 9.568, 20.008], [2.687, 7.14, 17.074], [2.666, 7.054, 23.016], [9.661, 3.172, 24.482], [9.646, 1.908, 20.889], [6.17, 1.992, 20.918], [4.329, 3.404, 17.236], [0.827, 8.816, 20.188], [9.667, 8.424, 24.492], [7.889, 8.387, 20.444], [9.895, 5.195, 17.319], [9.432, 9.586, 20.032], [7.915, 5.939, 22.723], [9.664, 1.802, 23.011], [2.933, 9.942, 20.164], [9.666, 7.055, 23.017], [2.666, 5.612, 24.536], [4.456, 7.494, 18.827], [5.781, 9.445, 15.595], [9.754, 7.243, 20.924], [2.653, 2.385, 20.873], [2.666, 3.172, 24.474], [0.91, 3.212, 22.525], [9.665, 0.367, 24.543], [2.664, 1.801, 23.005], [7.914, 3.212, 22.522], [5.798, 4.831, 17.351], [9.664, 5.612, 24.537], [0.916, 5.937, 22.722], [1.253, 4.797, 19.331], [0.915, 8.462, 22.535], [7.893, 3.018, 20.294], [0.914, 9.719, 24.118], [6.165, 7.054, 23.015], [6.163, 3.17, 24.476], [2.57, 0.709, 18.469], [6.06, 7.176, 20.905], [0.938, 2.116, 18.684], [4.416, 5.937, 22.718], [2.664, 8.424, 24.489], [2.688, 1.822, 16.702], [5.836, 8.062, 12.693], [0.413, 7.87, 16.146], [2.049, 0.116, 12.245], [3.138, 4.822, 14.262], [2.739, 4.483, 16.749], [1.038, 9.909, 18.435], [5.668, 5.436, 13.384], [9.797, 8.42, 10.17], [0.732, 7.332, 18.821], [9.211, 0.554, 17.886], [6.296, 7.603, 17.201], [0.852, 3.503, 17.024], [7.903, 4.016, 15.996], [4.0, 0.721, 15.384], [10.448, 2.015, 13.128], [3.724, 9.992, 17.252]]}, "structure_after_r2SCAN": {"cell_angstrom": [10.5, 10.5, 30.0], "elements": "Si O O O O O Si Si Si O O Si O O O O Si O Si O O Si Si O O O Si O O Si O O Si Si O Si O Si O O Si Si Si O O O O O Si O O O O O O O O O Si O O O Si O Si O Si O O O Si O Hf Hf Hf O O O O O O O O O O O O Hf Hf Hf O O Hf Hf Hf O Hf Hf O Hf Hf O O O O O Hf O O O Hf Hf O Hf O O O Hf O Hf O O O O O O O O Hf O O O O O O Hf Hf Hf O Hf O O O O O O Ba O Ba O O O Ba O Ba O Lu Ba Lu Ba O", "tags": "11100010111010010101100000010100011110001100100101010010101101101001010122221122211221111112112221212121112211112111221221111222221221212221112211111111111111111", "positions_angstrom": [[8.674, 5.106, 11.545], [9.211, 5.212, 9.992], [5.148, 9.244, 10.41], [1.648, 9.165, 5.835], [3.771, 7.743, 5.457], [7.476, 1.032, 6.098], [5.719, 4.799, 11.757], [8.667, 5.42, 8.511], [7.044, 8.077, 15.989], [3.407, 8.228, 12.26], [6.414, 0.974, 10.465], [5.131, 8.196, 6.244], [0.844, 8.13, 12.6], [7.151, 5.95, 8.391], [3.136, 3.356, 7.4], [4.479, 6.938, 14.777], [9.757, 3.975, 6.488], [9.556, 6.38, 12.168], [4.71, 3.02, 7.372], [5.903, 3.232, 11.474], [2.101, 4.425, 9.528], [0.182, 9.459, 6.451], [2.316, 7.725, 6.153], [6.136, 0.165, 8.12], [9.752, 8.157, 6.113], [8.655, 4.036, 7.677], [6.038, 0.501, 6.56], [2.357, 9.314, 14.522], [9.465, 2.635, 5.683], [2.764, 5.523, 10.563], [4.958, 1.707, 6.434], [1.26, 6.576, 5.734], [10.224, 6.617, 6.298], [4.836, 8.948, 11.978], [3.092, 1.934, 13.576], [5.324, 2.153, 10.406], [8.484, 8.632, 16.326], [5.891, 5.716, 7.402], [1.317, 1.88, 8.702], [0.708, 3.971, 7.206], [6.417, 10.063, 9.621], [3.437, 0.973, 12.37], [0.189, 0.71, 8.86], [9.818, 6.382, 7.87], [7.172, 7.014, 14.691], [0.458, 9.828, 8.027], [9.933, 0.17, 5.735], [3.863, 1.657, 10.956], [9.016, 1.282, 6.451], [1.652, 5.699, 11.741], [6.062, 6.858, 6.228], [10.42, 0.344, 10.366], [9.345, 1.273, 8.072], [4.539, 5.926, 8.294], [3.101, 7.026, 10.007], [2.402, 7.455, 7.763], [8.956, 3.785, 12.329], [9.585, 5.311, 5.56], [2.181, 9.032, 12.965], [0.844, 5.978, 14.211], [4.741, 8.423, 7.815], [4.203, 5.073, 11.187], [0.586, 6.482, 12.749], [5.104, 2.772, 8.916], [5.8, 6.842, 13.866], [5.697, 9.625, 5.737], [1.774, 3.389, 8.271], [7.089, 5.535, 11.295], [5.662, 4.224, 6.802], [4.665, -0.102, 12.799], [3.788, 7.325, 8.57], [7.694, 9.167, 9.689], [4.321, 3.717, 23.951], [7.821, 8.969, 23.969], [6.071, 1.052, 22.854], [7.821, -0.063, 22.577], [2.534, 6.625, 20.539], [5.178, 1.969, 15.738], [6.073, 7.675, 24.338], [4.322, 2.464, 22.366], [7.825, 7.718, 22.384], [7.881, 2.076, 18.268], [10.126, 2.039, 15.298], [6.069, 4.864, 24.384], [6.068, -0.382, 24.39], [3.979, 4.188, 19.185], [9.372, 3.696, 20.262], [2.535, 5.567, 18.578], [4.455, 8.021, 20.337], [4.354, 7.718, 16.72], [4.317, 1.472, 18.674], [4.321, -0.064, 22.569], [5.952, 5.383, 18.812], [0.62, 2.472, 20.289], [4.32, 8.971, 23.966], [0.821, -0.062, 22.57], [0.821, 3.718, 23.956], [9.772, 5.192, 19.022], [4.323, 7.716, 22.382], [4.546, 2.55, 20.323], [7.82, 3.716, 23.954], [6.294, 3.77, 20.017], [2.571, -0.379, 24.387], [7.889, 6.072, 18.932], [6.225, 8.824, 19.894], [2.695, 6.607, 16.791], [2.573, 6.306, 22.863], [9.568, 2.425, 24.33], [9.535, 1.215, 20.718], [6.087, 1.308, 20.779], [4.224, 2.841, 17.2], [0.811, 8.048, 20.09], [9.574, 7.677, 24.34], [7.826, 7.655, 20.306], [9.804, 4.364, 17.23], [9.384, 8.83, 19.978], [7.822, 5.192, 22.571], [9.57, 1.055, 22.858], [2.901, 9.269, 20.103], [9.572, 6.308, 22.864], [2.573, 4.865, 24.384], [4.355, 6.804, 18.662], [5.788, 9.115, 15.657], [9.701, 6.493, 20.773], [2.547, 1.584, 20.621], [2.572, 2.425, 24.322], [0.816, 2.464, 22.372], [9.572, -0.38, 24.391], [2.571, 1.054, 22.852], [7.82, 2.465, 22.369], [5.672, 4.33, 17.152], [9.571, 4.865, 24.384], [0.823, 5.189, 22.57], [1.185, 4.172, 19.309], [0.821, 7.715, 22.382], [7.789, 2.374, 20.168], [0.821, 8.972, 23.965], [6.072, 6.307, 22.862], [6.07, 2.423, 24.323], [2.503, 0.174, 18.556], [5.966, 6.442, 20.759], [0.803, 1.479, 18.547], [4.322, 5.19, 22.566], [2.571, 7.677, 24.336], [2.658, 1.346, 16.69], [5.894, 7.915, 12.627], [0.529, 7.813, 16.122], [2.13, -0.035, 12.136], [3.09, 4.747, 14.425], [2.604, 4.028, 16.856], [1.011, 9.3, 18.431], [5.639, 5.268, 13.318], [9.866, 8.356, 10.169], [0.686, 6.661, 18.593], [9.117, -0.065, 18.04], [6.293, 7.16, 17.14], [0.79, 2.79, 16.833], [7.774, 3.24, 15.898], [4.012, 0.231, 15.384], [10.435, 1.783, 12.835], [3.618, 9.481, 17.233]]}, "run_times": ["melt and quench of 2 cells with the learned potential PET-MAD, 64 runs (161 atoms): 1,954 to 5,116 s each on 4 vCPUs (AMD EPYC, Intel Xeon).", "r²SCAN relaxation, 128 runs (161 atoms): 110 to 1,022 s each on 16 vCPUs (AMD EPYC, Intel Xeon).", "HSE06 single point, 4 runs (161 atoms): 421 to 685 s each on 16 vCPUs (AMD EPYC, Intel Xeon)."]}